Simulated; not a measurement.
{"formula": "Ca2LaTi2O7", "space_group": "I4/mmm", "property": "altermagnetism and spin splitting", "method": {"name": "r²SCAN+U (U = 1.4 eV on Ti)", "program": "dft", "known_error": "Its classing of a given order agreed with a second analysis for all 137 antiferromagnets in our tests, so it is as sure as the calculated order and structure."}, "notes": ["These values belong to the calculated collinear order, which may well not be the real one, and another order would have others.", "In the calculated order, spins are opposed in half of the Ti–Ti pairs at 3.91 Å and in all at 4.06 Å. The real crystal's pattern can be another.", "The remaining notes are on the crystal's structure and ground state.", "r²SCAN+U can choose the wrong magnetic order, or give one to a crystal that really has none."], "caution": "The crystal's structure or ground state is in some doubt; see the notes after the results.", "values": {"is_altermagnet": false, "largest_spin_moment_within_a_sphere_μB": 0.28}, "structure": {"cell": {"a": 3.911, "c": 19.509}, "sites": [["Ca", "4e", 0, 0, 0.1844], ["La", "2a", 0, 0, 0], ["Ti", "4e", 0, 0, 0.396], ["O", "2b", 0, 0, 0.5], ["O", "4e", 0, 0, 0.2985], ["O", "8g", 0, 0.5, 0.0968]], "relaxed_in": "r²SCAN+U (U = 1.4 eV on Ti)", "starting_structure": "a calculated one, made by putting other elements into a structure from the Materials Project or the Crystallography Open Database and relaxing it with the learned potential PET-OMat"}, "ground_state": {"method": "r²SCAN+U", "program": "dft", "energy_above_hull_meV_per_atom": 52, "magnetic_order": "antiferromagnetic"}, "notes_on_the_results": {"notes": ["It isn't an altermagnet, since a translation takes one spin's atoms to the other's, which makes the two spins' bands the same at every k-point. None of the orders that were searched is one.", "The remaining notes are on the crystal's structure and ground state.", "In its magnetic order, a distortion strains the crystal by up to 0.3%, which is averaged out in the structure that is given.", "The ground state's Fermi level lies about 0.9 eV above a gap of about 2.7 eV, with 2 electrons between them for every 24 atoms.", "The crystal comes out as a metal with its U, which suits insulators: a U favours moments, and an order of charges or orbitals that would open a gap can be missed."]}}